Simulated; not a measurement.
{"formula": "Ti3NbN4", "space_group": "Pm-3m", "property": "vacancy", "of": {"defect": "N vacancy", "site": ["N", "3d", 0.5, 0, 0], "charge": 0}, "method": {"name": "r²SCAN supercell, relaxed in a fixed cell", "program": "dft", "known_error": "In 25 pure metals the vacancy's energy was 0.3 eV from the measured one on average and up to 1.1 eV off; no alloy or metallic compound was checked, and of magnetic compounds only two oxides, whose O vacancies were 0.3 and 0.9 eV too high."}, "notes": ["It is in a supercell of 72 atoms that repeats every 9.6 Å.", "In the compound the chemical potential of N is at most its element's, and wherever it is lower, the vacancy costs less by as much.", "An element's sites are numbered in the order in which the structure lists them."], "values": {"formation_energy_with_its_atom_put_in_its_element_eV": 2.53, "the_same_with_no_atom_moved_eV": 2.64, "element_as": "N₂ molecules", "change_of_net_moment_muB": 0.0}, "structure": {"cell": {"a": 4.285}, "sites": [["Ti", "3c", 0, 0.5, 0.5], ["Nb", "1a", 0, 0, 0], ["N", "1b", 0.5, 0.5, 0.5], ["N", "3d", 0.5, 0, 0]], "relaxed_in": "r²SCAN", "starting_structure": "an ordered model of a disordered alloy, made by putting other elements into a structure from the Materials Project or the Crystallography Open Database and relaxing it with the learned potential PET-OMat"}, "ground_state": {"method": "r²SCAN", "program": "dft", "energy_above_hull_meV_per_atom": 61, "magnetic_order": "none"}, "notes_on_the_results": {"notes": ["Of the sites that DFT relaxed, the cheapest is N2.", "Relaxing moves the nearest atoms: 4 Ti by 0.04 Å outwards on average; 2 Nb by 0.06 Å inwards on average.", "A learned potential (PET-OMat) gave DFT its first guesses, and found no other low minimum by pushing the atoms around this vacancy. Also relaxed: N1, 0.45 eV higher (its largest move is Ti's 0.08 Å). That comparison is only on the relaxation's coarser k-points."]}, "run_times": {"this_property": ["The learned potential PET-OMat, relaxations of a supercell with a vacancy (71 atoms, 2 defect positions): 29 s on 16 vCPUs (AMD EPYC).", "r²SCAN relaxation in a fixed cell, 3 runs (3×3×3 k-mesh, 5 steps): from 16 s (71 atoms) to 39 s (72 atoms) on 16 vCPUs (AMD EPYC), summing to 85 s.", "r²SCAN single point, 8 runs: from 12 s (71 atoms, 3×3×3 k-mesh) to 2.6 min (71 atoms, 6×6×6 k-mesh) on 16 vCPUs (AMD EPYC), summing to 6.4 min.", "r²SCAN single point (8 atoms, 243 k-points): 12 s on 4 vCPUs (AMD EPYC).", "Together these used 2.2 vCPU-hours.", "Its runs, timed or not, include those on the perfect crystal, but not any shared ones behind its element's energy."]}}